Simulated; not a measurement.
{"formula": "BiRhO3", "space_group": "Pnma", "property": "point defect", "of": {"defect": "O vacancy", "site": ["O", "8d", 0.1865, 0.5428, 0.6723]}, "method": {"name": "DD-RSH-CAM supercell at one k-point, with the atoms held where r²SCAN left them after a search in PBEsol, and corrected for its size", "program": "VASP 6.6.1, with our DFT code for the band gap and the permittivities, and pydefect 0.10.1 for the correction", "known_error": "Seven anion vacancies' levels were 0.2 eV from measured ones on average."}, "notes": ["The remaining notes are on the crystal's structure and ground state.", "A real form can lie above another if it is made at high pressure or temperature. DFT can also misrank two forms, as r²SCAN puts rutile above anatase, and hcp Co above bcc."], "caution": "Some of these results are doubtful; see the notes after them.", "values": {"host_band_gap_eV": 1.89, "stable_charges": [0, -1], "transition_levels": [{"charges": "0/-1", "above_valence_band_eV": 0.74, "below_conduction_band_eV": 1.15}]}, "structure": {"cell": {"a": 5.853, "b": 7.756, "c": 5.361}, "sites": [["Bi", "4c", 0.0632, 0.25, 0.4846], ["Rh", "4a", 0, 0, 0], ["O", "4c", 0.4589, 0.25, 0.618], ["O", "8d", 0.1865, 0.5428, 0.6723]], "relaxed_in": "r²SCAN", "starting_structure": "a calculated one from the Materials Project"}, "ground_state": {"method": "r²SCAN", "program": "our DFT code", "energy_above_hull_meV_per_atom": 26, "magnetic_order": "none"}, "notes_on_the_results": {"notes": ["Charges from +2 to −2 were calculated, in a supercell of 80 atoms whose images lie 10.7 Å apart. There, at one mean-value k-point, away from Γ, VASP relaxed eleven defect structures with PBEsol, and then, with r²SCAN, the best at each charge that the defect held. A relaxation stops, often at its first step in the second functional, once it is predicted to gain under 4 meV more in the first or 8 meV in the second, and that gain is counted. One that runs out of steps may have up to 50 meV left. The size correction (after Kumagai and Oba) uses a static permittivity of 29 to over 200 by axis. Of two sites it is on the one that is lowest at a charge of +2, by 0.23 eV in PBEsol. Its other charges were started only there, and on another site its levels may differ.", "VASP then ran DD-RSH-CAM on three of the defect's structures and on the perfect cell, with the atoms held. Those are the states that were stable in r²SCAN or might become so, and the hybrid hasn't tested any other charge. The valence-band top is the perfect cell's highest level, moved by r²SCAN's step from its k-point to the true top, and the gap of 1.9 eV is DD-RSH-CAM's by our DFT code. These values leave out spin–orbit coupling, which narrows the ground state's gap by 0.03 eV. DD-RSH-CAM's share of exact exchange falls from 100% at short range to 8% at long range, which is the inverse of the crystal's electronic permittivity, and is half way between at 0.3 Å. Where a band edge is made of d levels whose shell isn't full, DD-RSH-CAM's gap can be far too wide: by 1 to 3 eV in the monoxides from MnO to NiO (Liu et al., 2020, J. Phys.: Condens. Matter 32, 015502). In our tests it is 0.7 eV too wide in TiO₂, whose shell is empty, and in LiCoO₂, whose cobalt has no moment, it is 6.5 eV where HSE06 gives 4.2.", "As the Fermi level rises through the gap, the defect's charge goes from 0 to −1. (0/−1) lies 0.74 eV above the valence-band top and 1.15 eV below the conduction-band bottom. No positive state was found to be stable in the gap.", "Counting from the valence-band top, the study from r²SCAN's energies, in HSE06's gap of 1.7 eV, has (0/−1) at 1.03 eV; (−1/−2) at 1.54 eV. That puts (0/−1) 0.68 eV and (−1/−2) 0.17 eV below HSE06's conduction-band bottom.", "At a charge of 0, its 2 nearest Rh (at first 2.09 Å away) move about 0.1 Å inwards, and its nearest Bi (at first 2.33 Å away) moves by under 0.05 Å on average. At a charge of −1, with one unpaired electron and 73% of the atoms' spin on two Rh, its 2 nearest Rh (at first 2.09 Å away) move about 0.2 Å inwards, and its nearest Bi (at first 2.33 Å away) moves by under 0.05 Å on average.", "At a charge of −2, DD-RSH-CAM leaves a force of 0.8 eV/Å, net of any in the perfect cell, on an atom of a localised state that misses being stable by 0.01 eV, so that state might gain up to some tenths of an eV by relaxing.", "The remaining notes are on the crystal's structure and ground state.", "Another structure of this formula, one built by analogy with a form of CaRhO₃, in space group Cmcm, lies 25 meV per atom below the crystal.", "In our tests on compounds of Rh, Ir, Pd, Pt or Au with oxygen or a halogen, so narrow a gap in r²SCAN was typically 45 to 65% narrower than HSE06's, which may itself be too wide."]}, "run_times": {"this_property": ["Our DFT code, r²SCAN DFPT permittivity and Born charges with their ground state (20 atoms, 96 k-points, further k-points of its own for the field's response): 41 s on 16 vCPUs (AMD EPYC).", "Our DFT code, RPA@r²SCAN dielectric matrix at one q-point with its ground state (20 atoms, 2 k-points, 1,015 empty bands, 150 eV screening cutoff): 27 s on 16 vCPUs (AMD EPYC).", "Our DFT code, DD-RSH-CAM single point (20 atoms, 64 k-points): 2.2 min on 16 vCPUs (AMD EPYC).", "Our DFT code, DD-RSH-CAM's screened stand-in single point with band energies (20 atoms, 64 k-points, bands at 4 k-points): 3.7 min on 16 vCPUs (AMD EPYC).", "Our DFT code, r²SCAN single point (20 atoms, 36 k-points): 10 s on 4 vCPUs (AMD EPYC).", "Our DFT code, HSE06 single point with band energies (20 atoms, 64 k-points, bands at 4 k-points): 2.7 min on 16 vCPUs (AMD EPYC).", "Our DFT code, r²SCAN single point with band energies (20 atoms, 90 k-points, bands at 4 k-points): 15 s on 4 vCPUs (AMD EPYC).", "Our DFT code, r²SCAN DFPT Γ-point phonons, permittivity and Born charges with their ground state (20 atoms, 96 k-points, further k-points of its own for the field's response): 1.7 min on 16 vCPUs (AMD EPYC).", "Our DFT code, r²SCAN DFPT Γ-point phonons with their ground state (20 atoms, 392 k-points): 3.8 min on 16 vCPUs (AMD EPYC).", "pydefect, finite-size charge corrections, 13 runs: 2 to 4 s each on 4 vCPUs (AMD EPYC), summing to 39 s.", "Its runs, timed or not, include those on the perfect crystal, and the semilocal search for the defect's structures."]}}